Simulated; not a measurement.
{"formula": "RaOs2F12", "space_group": "P-1", "property": "refractive index and optical absorption", "method": {"name": "r²SCAN+rVV10 by independent particles, moved to HSE06's gap, without excitons, local fields, phonons or spin–orbit coupling", "program": "dft", "known_error": "We have no test on magnets, and in our tests on 54 other crystals with direct gaps over 1.2 eV, it missed the refractive index measured below the gap by 3% on average."}, "notes": ["In a magnet one shift for all transitions is crude, and those within an ion's own shell, which colour many such crystals, are missing. Local fields would lower the index and the absorption most for light polarised perpendicular to its layers. In our tests on four layered semiconductors, that index less the one within the layers was 0.2 to 0.6 too high, so a large birefringence may be half the real one, and a small one many times too small or of the wrong sign. If p, d or f levels of Os form a band edge, spin–orbit coupling mixes them, which can brighten a weak or forbidden transition, though not one that parity forbids.", "Spin–orbit coupling, which is left out, may change the gap and this spectrum.", "The onsets share the error of HSE06's gap. In our one test on a magnet of a 4d or 5d metal HSE06's gap was about 2 eV wider than the measured one, and in 44 magnetic insulators of 3d metals it missed by 0.7 eV on average.", "The remaining notes are on the crystal's structure and ground state.", "Nearly all the compounds of Ra from which the hull is built are copies of like elements' compounds, so a missing competing phase is likelier than usual.", "Without a U, the gap in r²SCAN+rVV10 of a compound with moments on an open d shell can be several times too narrow.", "With spin–orbit coupling a gap in r²SCAN+rVV10 is usually too narrow, so it needn't be nearer the real one than the gap without.", "The magnetic orders were compared without spin–orbit coupling, which is strong on Os, and can change which is lowest.", "r²SCAN+rVV10 can choose the wrong magnetic order, or give one to a crystal that really has none."], "caution": "The crystal's structure or ground state is in some doubt; see the notes after the results.", "values": {"refractive_index_at_long_wavelengths": 1.67, "electronic_permittivity": 2.79, "refractive_index_at_589_nm": 1.69, "refractive_index_at_589_nm_by_polarisation": {"at 48° from a": 1.68, "at 15° from b": 1.7, "at 37° from c": 1.71}, "birefringence_at_long_wavelengths": 0.023, "birefringence_at_589_nm": 0.025, "abbe_number": 39, "onset_of_direct_absorption_at_1_per_μm_eV": 3.72, "onset_above_band_gap_eV": 0.05, "onset_of_direct_absorption_at_10_per_μm_eV": 6.2, "direct_absorption_at_589_nm_per_μm": 0, "efficiency_of_an_ideal_solar_cell_0.5_μm_thick_by_direct_absorption_percent": 0.5}, "structure": {"cell": {"a": 4.975, "b": 4.976, "c": 8.872, "alpha": 92.98, "beta": 102.15, "gamma": 96.65}, "sites": [["Ra", "1a", 0, 0, 0], ["Os", "2i", 0.314, 0.394, 0.7205], ["F", "2i", 0.0305, 0.8262, 0.3082], ["F", "2i", 0.1595, 0.675, 0.621], ["F", "2i", 0.2265, 0.5346, 0.9106], ["F", "2i", 0.3338, 0.3918, 0.2245], ["F", "2i", 0.3953, 0.2421, 0.5446], ["F", "2i", 0.464, 0.112, 0.8432]], "relaxed_in": "r²SCAN+rVV10", "starting_structure": "a guess, made by putting other elements into another crystal's structure, with its cell estimated from like compounds, by learned potentials and a fit to DFT's volumes"}, "ground_state": {"method": "r²SCAN+rVV10", "program": "dft", "energy_above_hull_meV_per_atom": 0, "magnetic_order": "antiferromagnetic"}, "notes_on_the_results": {"notes": ["Every transition is moved up by 1.54 eV, which makes the least direct gap 3.70 eV, as in HSE06. The band gap in HSE06 is 3.68 eV, and without phonons nothing is absorbed between the two.", "The transition across r²SCAN+rVV10's least direct gap is forbidden or nearly so: its Kane energy 2|p|²/m is under 0.01 eV. No transition at that point up to 3.0 eV higher has a mean Kane energy of 1 eV.", "The polarisations' onsets lie close together: their spread, from where one reaches 1 per μm to where all do, is 0.04 eV.", "Up to 11 eV, the mean ε₂, smoothed by 0.1 eV, has peaks of 0.41 at 3.9 eV, 1.9 at 6.3 eV, 5.7 at 6.9 eV and 0.42 at 8.1 eV.", "The remaining notes are on the crystal's structure and ground state.", "The crystal's relaxation moved far from the starting structure.", "The crystal's relaxation began in space group P1 with 15 atoms in the primitive cell, and ended within 0.03 Å of the higher symmetry of space group P-1.", "The ground state's band edges weren't searched for again with spin–orbit coupling, so its gap with that may be too wide."]}, "run_times": {"this_property": ["HSE06 single point with band energies (30 atoms, 12 k-points, bands at 3 k-points, spin-polarised): 32 s on 32 vCPUs (AMD EPYC).", "r²SCAN+rVV10 single point with independent-particle optics, 2 runs (30 atoms, 96 k-points, spin-polarised): 75 s (1 k-point for the optics, 73 empty bands) and 43 min (121 empty bands, k·p interpolation between the k-points) on 16 vCPUs (AMD EPYC).", "Together these used 12 vCPU-hours."]}}